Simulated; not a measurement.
{"formula": "Be4Si2O7(OH)2", "space_group": "Cmc2_1", "property": "relaxed structure and ground state", "method": {"name": "AM05", "program": "VASP 6.6.1", "in_general": "The crystal is relaxed with density functional theory in VASP, a plane-wave PAW code, using AM05, a GGA functional, with spin. DFT starts from a learned potential's guess (PET-MAD or PET-OMat) where that lies near the starting structure, and from the starting structure too where the guess goes far. A few collinear magnetic orders are tried wherever a moment survives, and the relaxation keeps the starting symmetry unless such an order lowers it. All this is at 0 K, for perfectly ordered crystals, without zero-point energy, spin–orbit coupling, a Hubbard U or long-range dispersion forces. VASP gives the energies, forces and stresses, and our own optimiser moves the atoms and the cell, with the stress corrected for the finite cutoff."}, "structure": {"cell": {"a": 8.76, "b": 15.338, "c": 4.592}, "sites": [["Be", "8b", 0.1728, 0.0528, 0], ["Be", "8b", 0.1738, 0.2797, 0.4942], ["H", "4a", 0, 0.1331, 0.796], ["H", "4a", 0, 0.1997, 0.2831], ["Si", "8b", 0.1754, 0.3856, 0.9962], ["O", "4a", 0, 0.0884, 0.9479], ["O", "4a", 0, 0.2445, 0.4349], ["O", "4a", 0, 0.4146, 0.9364], ["O", "8b", 0.2084, 0.2908, 0.8428], ["O", "8b", 0.2102, 0.0424, 0.3487], ["O", "8b", 0.2116, 0.3752, 0.344]], "relaxed_in": "AM05", "starting_structure": "a measured one from the Crystallography Open Database", "before_relaxation": {"space_group": "Cmc2_1", "cell": {"a": 8.713, "b": 15.268, "c": 4.568}, "sites": [["Be", "8b", 0.1726, 0.0525, 0], ["Be", "8b", 0.1736, 0.2798, 0.4947], ["H", "4a", 0, 0.1325, 0.7968], ["H", "4a", 0, 0.2006, 0.2641], ["Si", "8b", 0.1749, 0.3859, 0.9978], ["O", "4a", 0, 0.0876, 0.9416], ["O", "4a", 0, 0.2447, 0.4315], ["O", "4a", 0, 0.4153, 0.9354], ["O", "8b", 0.2062, 0.2909, 0.845], ["O", "8b", 0.2095, 0.043, 0.3503], ["O", "8b", 0.2101, 0.3757, 0.3438]]}}, "values": {"volume_Å3_per_atom": 9.07, "density_g_per_cm3": 2.56, "band_gap_eV": 5.86, "least_direct_gap_eV": 6.01, "magnetic_order": "none"}, "measured": ["Measured at an unlisted temperature: a = 8.713 Å, b = 15.268 Å and c = 4.568 Å (Downs and Ross, American Mineralogist 72, 979, 1987; COD 9001104). The relaxed volume is 1.5% larger. In the measured cell, the relaxed fractional coordinates put every atom within 0.09 Å of its measured place."], "notes_on_the_results": {"notes": ["Relaxed Be₄Si₂O₇(OH)₂: space group Cmc2_1, 34 atoms in the primitive cell, 9.07 Å³ per atom, 2.56 g/cm³", "Neighbours: Be1 and Be2 have 4 O at 1.63 to 1.66 Å [BeO₄ tetrahedron, angles 106 to 115°]. H1 and H2 have 1 O at 0.98 Å, and face 1 O at 2.30 to 2.38 Å (O–H···O 177 to 179°). Si has 4 O (1 at 1.62 and 3 at 1.64 Å) [SiO₄ tetrahedron]. O1 and O2 have 1 H at 0.98 Å and 2 Be at 1.63 to 1.64 Å (Be–O–Be 137°). O3 has 2 Si at 1.62 Å (142° apart). O4, O5 and O6 have 2 Be at 1.64 to 1.66 Å and 1 Si at 1.64 Å. The shortest Be–Si distance is 2.80 Å, Be–Be 2.81 Å and Si–Si 3.07 Å.", "Elemental O couldn't be calculated in AM05, so there is no formation energy.", "Magnetism: no moments survive from a start with parallel spins.", "Band gap (AM05): 5.86 eV, indirect, from a point near k = (0.51, 0.15, 0.39) to Γ. The least direct gap is 6.01 eV, at Γ. Here k is in the reciprocal axes of the conventional cell."]}, "run_times": {"this_calculation": ["The learned potential PET-MAD, first guess at the structure, which DFT may not use (34 atoms): 13 s on 4 vCPUs (AMD EPYC).", "VASP, AM05 single point, 2 runs (34 atoms): 54 s (16 k-points, spin-polarised, light settings) and 1.9 min (64 k-points) on 32 vCPUs (AMD EPYC).", "The learned potential PET-OMat, finite-difference Hessian to precondition DFT's relaxation (34 atoms): 14 s on 4 vCPUs (AMD EPYC).", "VASP, AM05 relaxation (34 atoms, 16 k-points, 6 steps): 2.6 min on 32 vCPUs (AMD EPYC).", "VASP, AM05 single point with band energies (34 atoms, 32 k-points, bands at 77 k-points): 3.6 min on 32 vCPUs (AMD EPYC).", "Together these used 4.8 vCPU-hours."]}}